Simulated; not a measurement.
{"formula": "Sc6PdBi2", "space_group": "P-62m", "property": "orbital make-up of the electronic states", "method": {"name": "r²SCAN, with Löwdin's projections of the states", "program": "our DFT code", "known_error": "In our tests on 61 crystals, our DFT code and VASP agreed within 0.05 eV on a centre and 1 point on a share nine times in ten, but another choice of orbitals often changes a share by 10 to 60% of itself, and typically moves a centre by 0.1 eV, or by 0.3 for an early metal's d and 0.7 for a metal's p."}, "notes": ["Our DFT code projects the states on free atoms' orbitals, made orthogonal by Löwdin's method, and our own script averages over energy, so counts and shares are approximate.", "A shell's centre is the mean energy of the middle 80% of its filled states, over all its element's atoms, and its marks are the means around their 10% and 90% points. Its count includes its share of the bonds, so a formally empty shell has one too.", "Energies are from the Fermi level, and states are counted down to −12 eV, or −17 for Sc 3d, Bi 6s and Bi 6p. A shell may have gaps between its marks, so its centre is a mean and needn't be a level. Weight in a distant band can pull a mark far out, and the centre too.", "Densities of states are of both spins, and are converged to about 5%, except beside narrow peaks and in dips. Those at the Fermi level are averaged over about 0.1 eV, so beside a steep edge they take in its tail.", "The rest of the states lies in shells that aren't named, such as most elements' outer s, or in no orbital, as between the atoms. Most metals' empty p shells aren't projected on, so their neighbours' counts and shares take in part of that weight.", "The d shell of Sc is wide enough to take in part of the neighbours' states, so its weight in the filled states and at the Fermi level can be too high.", "These states are calculated without spin–orbit coupling, which would split Bi 6p.", "The remaining notes are on the crystal's structure and ground state.", "r²SCAN can give a metal moments that are too large, or that the real one lacks, and can choose the wrong order."], "values": {"filled_shells": {"Sc 3d": {"electrons_per_atom": 1.8, "centre_eV": -1.61, "lower_mark_eV": -4.2, "upper_mark_eV": -0.3}, "Pd 4d": {"electrons_per_atom": 9.2, "centre_eV": -3.81, "lower_mark_eV": -4.3, "upper_mark_eV": -3.4}, "Bi 6s": {"electrons_per_atom": 1.7, "centre_eV": -11.72, "lower_mark_eV": -12.1, "upper_mark_eV": -9.9}, "Bi 6p": {"electrons_per_atom": 4.0, "centre_eV": -3.36, "lower_mark_eV": -4.8, "upper_mark_eV": -1.6}}, "states_at_the_fermi_level_per_eV_per_atom": 0.7, "mean_states_per_eV_per_atom_in_ranges_from_the_fermi_level": {"−1.5 to 0 eV": 0.72, "−0.3 to 0 eV": 0.56, "0 to 0.3 eV": 1.05, "0 to 1.5 eV": 1.14}, "shares_at_the_fermi_level_percent": {"Sc 3d": 85, "Pd 4d": 2, "Bi 6p": 2, "the rest": 11}, "states_at_the_fermi_level_per_eV_per_atom_of_its_element": {"Sc 3d": 0.89, "Pd 4d": 0.12, "Bi 6s": 0.01, "Bi 6p": 0.06}}, "structure": {"cell": {"a": 7.859, "c": 3.956}, "sites": [["Sc", "3f", 0.3966, 0, 0], ["Sc", "3g", 0.7605, 0, 0.5], ["Pd", "1a", 0, 0, 0], ["Bi", "2d", "1/3", "2/3", 0.5]], "relaxed_in": "r²SCAN", "starting_structure": "a calculated one from the Alexandria database"}, "ground_state": {"method": "r²SCAN", "program": "our DFT code", "energy_above_hull_meV_per_atom": 23, "magnetic_order": "ferromagnetic"}, "notes_on_the_results": {"notes": ["Within 1.5 eV of the Fermi level the density of states, per eV and atom and averaged over about 0.1 eV, is highest (1.42) at +1.40 eV. Within 1.5 eV of the Fermi level it is lowest (0.46) at −0.30 eV."]}, "run_times": {"this_property": ["Our DFT code, r²SCAN single point with density of states (9 atoms, 225 k-points, 1,700-point k-mesh for the density of states, spin-polarised): 52 s on 16 vCPUs (AMD EPYC)."]}}